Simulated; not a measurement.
{"formula": "CdSnGe2Cl8", "space_group": "P-1", "property": "spin–orbit splittings at the band edges", "method": {"name": "r²SCAN with spin–orbit coupling", "program": "dft", "known_error": "In our tests on 11 semiconductors with no atom heavier than tellurium, r²SCAN's split-off energies were typically 5% under the measured ones (in Carrier and Wei, arXiv:cond-mat/0403409), while its gaps are usually too narrow, and its spin splittings have had only one test against measurement (Sakano et al., arXiv:1205.3005)."}, "notes": ["The bands, and so the gap, were made self-consistent with spin–orbit coupling, with no atom moved.", "The crystal has an inversion, which with time reversal keeps every level twofold, so no band's spins are split.", "Coordinates of k are in the reciprocal axes of the conventional cell.", "The remaining notes are on the crystal's structure and ground state.", "The gap of a halide in r²SCAN+rVV10 is typically 25 to 35% too narrow, by our tests."], "structure": {"cell": {"a": 5.949, "b": 6.623, "c": 8.272, "alpha": 89.14, "beta": 90.09, "gamma": 88.39}, "sites": [["Cd", "1a", 0, 0, 0], ["Sn", "1b", 0, 0, 0.5], ["Ge", "2i", 0.4833, 0.4566, 0.7594], ["Cl", "2i", 0.2121, 0.8186, 0.7721], ["Cl", "2i", 0.2444, 0.3327, 0.9633], ["Cl", "2i", 0.2815, 0.8765, 0.2371], ["Cl", "2i", 0.2597, 0.3486, 0.5403]], "relaxed_in": "r²SCAN+rVV10", "starting_structure": "a calculated one from the Alexandria database"}, "values": {"r²SCAN_gap_without_the_coupling_eV": 2.8, "r²SCAN_gap_with_the_coupling_eV": 2.79, "valence_top_at": "zone-boundary point k = (0, 0, 0.5)", "conduction_bottom_at": "near k = (0.29, −0.22, 0.39)", "valence_spin_splitting_meV": 0, "valence_spin_splitting_coefficient_α_eV_Å": 0, "conduction_spin_splitting_meV": 0, "conduction_spin_splitting_coefficient_α_eV_Å": 0}, "ground_state": {"method": "r²SCAN+rVV10", "program": "dft", "energy_above_hull_meV_per_atom": 57, "magnetic_order": "none"}, "notes_on_the_results": {"notes": ["Without the coupling, neither edge is a threefold level that lies clear of the other bands, so no split-off energy is given."]}, "run_times": {"this_property": ["r²SCAN single point (12 atoms, 32 k-points): 15 s on 4 vCPUs (Intel Xeon).", "r²SCAN single point (12 atoms, 120 k-points): 4 s on 16 vCPUs (AMD EPYC).", "r²SCAN single point with band energies (12 atoms, 32 k-points, bands at 112 k-points): 16 s on 16 vCPUs (Intel Xeon).", "r²SCAN single point with band energies, 2 runs (12 atoms, 32 k-points): 18 s (bands at 23 k-points) and 21 s (bands at 30 k-points) on 4 vCPUs (Intel Xeon).", "r²SCAN+SOC single point with band energies (12 atoms, 32 k-points, with a search for the band edges over many further k-points): 20 s on 16 vCPUs (Intel Xeon).", "Together these used 14 vCPU-minutes."]}}